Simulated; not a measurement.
{"formula": "InGa3N4", "space_group": "P-43m", "property": "point defect", "of": {"defect": "N vacancy"}, "method": {"name": "DD-RSH-CAM supercell at one k-point, with the atoms held where r²SCAN left them after a search in PBEsol, and corrected for its size", "program": "VASP 6.6.1, with our DFT code for the band gap and the permittivities, and pydefect 0.10.1 for the correction", "known_error": "Seven anion vacancies' levels were 0.2 eV from measured ones on average."}, "notes": ["VASP then ran DD-RSH-CAM on four of the defect's structures and on the perfect cell, with the atoms held. Those are the states that were stable in r²SCAN or might become so, and the hybrid hasn't tested any other charge. The valence-band top is the perfect cell's highest level, moved by r²SCAN's step from its k-point to the true top, and the gap of 2.4 eV is DD-RSH-CAM's by our DFT code. DD-RSH-CAM's share of exact exchange falls from 100% at short range to 16% at long range, which is the inverse of the crystal's electronic permittivity, and is half way between at 0.3 Å.", "The remaining notes are on the crystal's structure and ground state.", "The gap in r²SCAN is typically 20 to 30% too narrow, by our tests."], "caution": "Some of these results are doubtful; see the notes after them.", "structure": {"cell": {"a": 4.623}, "sites": [["In", "1a", 0, 0, 0], ["Ga", "3c", 0, 0.5, 0.5], ["N", "4e", 0.2645, 0.2645, 0.2645]], "relaxed_in": "r²SCAN", "starting_structure": "a calculated one from the Alexandria database"}, "values": {"host_band_gap_eV": 2.39, "stable_charges": [3, 2, 1, 0], "transition_levels": [{"charges": "+3/+2", "above_valence_band_eV": 0.48, "below_conduction_band_eV": 1.91}, {"charges": "+2/+1", "above_valence_band_eV": 0.59, "below_conduction_band_eV": 1.8}, {"charges": "+1/0", "above_valence_band_eV": 2.38, "below_conduction_band_eV": 0.02, "kind": "shallow donor"}]}, "ground_state": {"method": "r²SCAN", "program": "our DFT code", "energy_above_hull_meV_per_atom": 55, "magnetic_order": "none"}, "notes_on_the_results": {"notes": ["Charges from +3 to −1 were calculated, in a supercell of 72 atoms whose images lie 10.3 Å apart. There, at one mean-value k-point, away from Γ, VASP relaxed 13 defect structures with PBEsol, and then, with r²SCAN, the best at each charge that the defect held. A relaxation stops, often at its first step in the second functional, once it is predicted to gain under 4 meV more in the first or 8 meV in the second, and that gain is counted. One that runs out of steps may have up to 50 meV left. The size correction (after Kumagai and Oba) uses a static permittivity of 11.0.", "As the Fermi level rises through the gap, the defect's charge goes from +3 to +2, then +1, then 0. (+3/+2) lies 0.48 eV above the valence-band top and 1.91 eV below the conduction-band bottom. (+2/+1) lies 0.59 eV above the valence-band top and 1.80 eV below the conduction-band bottom. (+1/0) is shallow: no deeper state of its electron was found, and a hydrogen-like model with a calculated band mass of 0.14 free-electron masses binds it by roughly 0.016 eV. No negative state was found to be stable in the gap.", "Counting from the valence-band top, the study from r²SCAN's energies, in HSE06's gap of 2.1 eV, has (+3/+2) at 0.15 eV; (+2/+1) at 0.29 eV; (+1/0) shallow, about 0.016 eV from the conduction-band bottom by a hydrogen-like model. That puts (+3/+2) 1.99 eV and (+2/+1) 1.85 eV below HSE06's conduction-band bottom.", "At a charge of +3, its 3 nearest Ga (at first 1.97 Å away) move about 0.45 Å outwards, and its nearest In (at first 2.12 Å away) moves about 0.2 Å outwards. At a charge of +2, with one unpaired electron, its 3 nearest Ga (at first 1.97 Å away) move about 0.3 Å outwards, and its nearest In (at first 2.12 Å away) moves about 0.15 Å inwards. At a charge of +1, its 3 nearest Ga (at first 1.97 Å away) move about 0.15 Å outwards, and its nearest In (at first 2.12 Å away) moves about 0.35 Å inwards.", "No search was made for a distortion that traps its electron on the host's atoms, and one so light is taken to stay free.", "A shallow level's depth isn't the hybrid's own, since the model takes its mass and permittivity from the study in r²SCAN. The charge +2 is stable by only 0.05 eV, which is within this method's error, so it may not be stable at all."]}, "run_times": {"this_property": ["Our DFT code, r²SCAN DFPT permittivity and Born charges with their ground state (8 atoms, 256 k-points, further k-points of its own for the field's response): 35 s on 4 vCPUs (AMD EPYC).", "Our DFT code, RPA@r²SCAN dielectric matrix at one q-point with its ground state (8 atoms, 4 k-points, 887 empty bands, 150 eV screening cutoff): 12 s on 4 vCPUs (Intel Xeon).", "Our DFT code, DD-RSH-CAM single point (8 atoms, 128 k-points): 10 s on 16 vCPUs (AMD EPYC).", "Our DFT code, r²SCAN single point (8 atoms, 5×5×5 k-mesh): 5 s on 4 vCPUs (Intel Xeon Platinum 8375C).", "Our DFT code, HSE06 single point (8 atoms, 128 k-points): 11 s on 16 vCPUs (AMD EPYC).", "Our DFT code, r²SCAN single point with band energies (8 atoms, 256 k-points, bands at 4 k-points): 3 s on 4 vCPUs (Intel Xeon 6975P-C).", "Our DFT code, r²SCAN DFPT Γ-point phonons, permittivity and Born charges with their ground state (8 atoms, 256 k-points, further k-points of its own for the field's response): 55 s on 4 vCPUs (Intel Xeon 6975P-C).", "pydefect, finite-size charge corrections, 19 runs: 2 to 3 s each on 4 vCPUs, summing to 40 s.", "Its runs, timed or not, include those on the perfect crystal, and the semilocal search for the defect's structures."]}}